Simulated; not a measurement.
{"formula": "BaB4O7", "space_group": "Pnma", "property": "electric field gradients and quadrupole couplings", "method": {"name": "r²SCAN", "program": "dft", "known_error": "In our tests on 74 crystals, 83 quadrupole couplings of various elements lay typically 10% from the measured ones, and within 25% four times in five, though small ones can be far off."}, "notes": ["The gradients are for atoms at rest. Vzz is the tensor's principal value of largest size. A coupling is the size of eQVzz/h, for the isotope's tabulated quadrupole moment Q (Stone, IAEA, INDC(NDS)-0833, 2021). A site's number counts its element's sites in the structure's order.", "The remaining notes are on the crystal's structure and ground state.", "The measured crystal that matches it was made under high pressure, and may be only metastable at normal pressure.", "The gap in r²SCAN is typically 20 to 30% too narrow, by our tests."], "caution": "Some of these results are doubtful; see the notes after them.", "values": {"sites": {"Ba": {"Vzz_1e21_V_per_m2": -7.91, "asymmetry": 0.57, "isotope": "137Ba", "quadrupole_coupling_size_MHz": 45.1, "highest_NQR_line_MHz": 23.7}, "B1": {"Vzz_1e21_V_per_m2": 0.71, "asymmetry": 0.14, "Vzz_axis": "towards a neighbouring O", "isotope": "11B", "quadrupole_coupling_size_MHz": 0.696, "highest_NQR_line_MHz": 0.349}, "B2": {"Vzz_1e21_V_per_m2": -0.98, "asymmetry": 0.86, "Vzz_axis": "at 33° to its shortest bond (to O)", "isotope": "11B", "quadrupole_coupling_size_MHz": 0.959, "highest_NQR_line_MHz": 0.535}, "O1": {"Vzz_1e21_V_per_m2": 11.2, "asymmetry": 0.39, "isotope": "17O", "quadrupole_coupling_size_MHz": 6.92, "highest_NQR_line_MHz": 2.02}, "O2": {"Vzz_1e21_V_per_m2": 10.6, "asymmetry": 0.39, "isotope": "17O", "quadrupole_coupling_size_MHz": 6.54, "highest_NQR_line_MHz": 1.91}, "O3": {"Vzz_1e21_V_per_m2": 10.2, "asymmetry": 0.49, "isotope": "17O", "quadrupole_coupling_size_MHz": 6.3, "highest_NQR_line_MHz": 1.81}, "O4": {"Vzz_1e21_V_per_m2": -12.1, "asymmetry": 0.08, "isotope": "17O", "quadrupole_coupling_size_MHz": 7.52, "highest_NQR_line_MHz": 2.25}}}, "structure": {"cell": {"a": 9.014, "b": 10.997, "c": 4.306}, "sites": [["Ba", "4c", 0.1473, 0.25, 0.2297], ["B", "8d", 0.0894, 0.6264, 0.2062], ["B", "8d", 0.1578, 0.0005, 0.7216], ["O", "4c", 0.3665, 0.25, 0.7861], ["O", "8d", 0.0634, 0.1045, 0.7041], ["O", "8d", 0.1089, 0.6059, 0.8748], ["O", "8d", 0.1957, 0.538, 0.3777]], "relaxed_in": "r²SCAN", "starting_structure": "a measured one from the Crystallography Open Database"}, "ground_state": {"method": "r²SCAN", "program": "dft", "energy_above_hull_meV_per_atom": 0, "magnetic_order": "none"}, "notes_on_the_results": {"notes": ["By Löwdin's projections, B1's p orbital along the axis of Vzz holds 0.58 electrons, and the two across it 0.60 each on average; B2's p orbital along the axis of Vzz holds 0.63 electrons, and the two across it 0.57 each on average. These counts move charge from anions to cations, so they compare only between sites with like neighbours, and to about 0.03 electron. In our tests an imbalance of under 0.2 electron followed the gradient poorly.", "Where the asymmetry is near 1, Vzz's sign and axis say little."]}, "run_times": {"this_property": ["r²SCAN single point with electric field gradients (48 atoms, 96 k-points): 10 s on 16 vCPUs (AMD EPYC).", "r²SCAN single point (48 atoms, 96 k-points): 16 s on 16 vCPUs (AMD EPYC).", "Together these used 6.9 vCPU-minutes."]}}